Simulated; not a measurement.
{"formula": "ScPSe2S2", "space_group": "P-1", "property": "large polarons", "method": {"name": "r²SCAN+rVV10, by Fröhlich's model and Feynman's solution of it, from the band masses, the Born charges and the vibrations at Γ, with the response to a field in r²SCAN", "program": "dft", "known_error": "In our tests on six simple semiconductors and halides, the electrons' coupling lay within 20% of the value that follows from measurements in five (listed by Devreese, arXiv:cond-mat/0004497) and was half of it in CuCl (whose measured phonon we took from memory), and holes, edges of d or f bands and compounds of Pb, Bi or Po weren't tested."}, "notes": ["Spin–orbit coupling is left out. Where an edge is made of the levels of Se, other than s levels, it can change that carrier's mass severalfold, and the other values change with the mass.", "Masses are in electron masses, at the polar phonons' energy from each band edge, and α is the Fröhlich coupling. The model leaves out short-range forces, which can trap a carrier whatever its α.", "Here k is in the reciprocal vectors of the cell that is given.", "The remaining notes are on the crystal's structure and ground state.", "The gap in r²SCAN+rVV10 is typically 20 to 30% too narrow, by our tests."], "values": {"electron_frohlich_coupling": 1.2, "electron_polaron_binding_meV": 42, "electron_polaron_mass_m_e": 1.4, "hole_frohlich_coupling": 1.65, "hole_polaron_binding_meV": 59, "hole_polaron_mass_m_e": 2.9, "mean_longitudinal_polar_phonon_meV": 35}, "structure": {"cell": {"a": 6.437, "b": 6.606, "c": 6.938, "alpha": 84.02, "beta": 88.75, "gamma": 78.58}, "sites": [["Sc", "2i", 0.2077, 0.1918, 0.0655], ["P", "2i", 0.3136, 0.7714, 0.8152], ["Se", "2i", 0.0689, 0.0559, 0.7385], ["Se", "2i", 0.4102, 0.2715, 0.3719], ["S", "2i", 0.1261, 0.5531, 0.8098], ["S", "2i", 0.4148, 0.7874, 0.0916]], "relaxed_in": "r²SCAN+rVV10", "starting_structure": "a calculated one from the Open Quantum Materials Database"}, "ground_state": {"method": "r²SCAN+rVV10", "program": "dft", "energy_above_hull_meV_per_atom": 5, "magnetic_order": "none"}, "notes_on_the_results": {"notes": ["ε∞ is 6.09 and ε₀ is 9.23, and 1/ε∞ − 1/ε₀, as a mean over directions, is 0.0526. The longitudinal polar modes that screen most lie between 16 and 67 meV. One mean stands for them only roughly.", "Electrons, at Γ: the conductivity mass is 1.0, and α uses ⟨√m⟩² = 1.4. Summed over the polar modes, α is 1.20, and with a mean phonon of 34 meV the length √(ħ/2mω) is 8.9 Å. The polaron is bound by 41.9 meV, and its mass is 1.4. With the band's anisotropy, the coupling adds to the polaron's mass, to first order, as α = 1.62 would in a round band. By direction and band, the masses run from about 0.58 to 9.5 or more, so one mass stands for them only roughly.", "Holes, at the zone-boundary point k = (0.5, 0, 0): the conductivity mass is 1.9, and α uses ⟨√m⟩² = 2.5. Summed over the polar modes, α is 1.65, and with a mean phonon of 35 meV the length √(ħ/2mω) is 6.6 Å. The polaron is bound by 59.4 meV, and its mass is 2.9. With the band's anisotropy, the coupling adds to the polaron's mass, to first order, as α = 2.27 would in a round band. By direction and band, the masses run from about 0.84 to 8.6 or more, so one mass stands for them only roughly. Another valley at a point near k = (0.05, −0.3, 0.31), 0.09 eV further from the gap, is left out.", "Each band within 0.12 eV of an edge is calculated out to 0.4 Å⁻¹ from it, and interpolated smoothly between the calculated directions. The conductivity mass is from the carriers' mean squared speed in those bands, by Boltzmann's weights. Their kT is set to two fifths of the phonons' energy, so that a parabolic band's current would be carried at that energy.", "For the coupling and the range of masses, a band is taken as a parabola in each direction, which understates α and the polaron's mass where it flattens further out. Where it doesn't reach the phonons' energy, the parabola is fitted where it comes nearest to that, and is rough. In the coupling, a split-off band counts by its Boltzmann factor at 300 K, or is left out if it's over 0.04 eV away and flat in some direction. A polaron's mass is the conductivity mass times the factor that Feynman's whole solution gives for the ellipsoid that best fits its band."]}, "run_times": {"this_property": ["r²SCAN+rVV10 finite-difference Γ-point phonons with their ground state (12 atoms, 60 k-points): 3.4 min on 16 vCPUs (Intel Xeon).", "r²SCAN DFPT permittivity and Born charges with their ground state (12 atoms, 60 k-points, further k-points of its own for the field's response): 34 s on 16 vCPUs (Intel Xeon).", "r²SCAN+rVV10 single point with band energies, 2 runs (12 atoms, 36 k-points, bands at 189 k-points): 18 to 20 s each on 16 vCPUs (Intel Xeon).", "r²SCAN+rVV10 single point with band energies, 3 runs (12 atoms, 36 k-points, bands at 15 k-points): 14 to 16 s each on 4 vCPUs (Intel Xeon), summing to 45 s.", "r²SCAN+rVV10 single point with band energies, 4 runs (12 atoms, 36 k-points, bands at 15 k-points): 11 to 38 s each on 4 vCPUs (Intel Xeon), summing to 91 s.", "Together these used 82 vCPU-minutes."]}}